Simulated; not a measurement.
{"material": "Os(0001) on ZnWO₄(010) (wolframite structure)", "family": "metal films on oxides and halides", "design": {"metal": "Os(0001)", "substrate": "ZnWO4(010)"}, "interface": "Os(0001) on ZnWO₄(010) (wolframite structure)", "metal_structure": "hcp", "model": "A clean film on a clean face, at 0 K. It is strained to a common cell with at least six of its atoms to a layer, and never to a smaller one or a multiple of that, even where the two lattices match, so it usually meets the face at many different sites. The work of adhesion is the work to part them, or twice the metal's surface energy if that is less. The contact angle follows from it by the Young–Dupré equation.", "method": "r²SCAN+rVV10 with PAW at 450 eV, in the DFT code. The learned potential PET-MAD searched for the face's reconstruction and the film's placing, and DFT relaxed the lowest that it found, with the ceramic's lower half held and the film's outer layers rigid. There is no dipole correction. Each material's crystal and surface energy, and an insulator's band edges, were calculated once beforehand, and aren't among this design's timed runs.", "check_against_measurements": {"summary": "The work of adhesion was compared with published wetting, mostly read at second hand (Harding 1970, Ogino 1973, Li 1992, Gladkikh 2015, and others). Nearly all is of liquid drops, whose works were divided by 0.78, the median ratio of the liquids' measured tensions to the calculated surface energies. On 46 pairs, changes were 0.73 J/m² off, against 0.84 for predicting none, but changes of substrate alone were no better than predicting none, and Fe, Co and Ni on silica came out about 1 J/m² too low. So the least change is supported only for a change of metal. A single contact angle, fitted to all pairs, does better, at 0.60. Pairs that reacted in the laboratory were left out, though some are allowed here, such as Ti on MgO. The angle was not scored, and the height and the barrier are unchecked. Three pairs that were found later, on Y₂O₃ and BaTiO₃, were missed by 0.4 to 0.6 J/m², and leave those figures nearly as they are. Only 16 of the listed crystals were compared, so the rest are unchecked, as are films of Sb, Bi and compounds.", "properties": {"work of adhesion": {"bar": "missed, with an error in a change of 0.73 J/m² where at most 0.45 was allowed, and 73% of signs right where 80% were needed", "least_change_taken_as_resolved": "0.8 J/m²"}}, "failed": {"a work of adhesion's change between two substrates": "an error in a change of 0.68 J/m², against a bar of 0.45 and 0.60 for predicting no change"}}, "known_limit": "The work to part is the strained film's, while the metal's surface energy is the unstrained one. The contact angle, the cap on the work of adhesion and any interface energy therefore mix the two, and may be biased where the strain changes the film's area by over 5%, as it does in this cell. The size of that bias wasn't calculated.", "warnings": ["A barrier below about 1 eV may be no barrier at all, since r²SCAN's Fermi level stops near its own conduction edge, which lies up to 0.8 eV below HSE06's.", "There is no Hubbard U, and no spin unless the metal is a magnet, so electrons that pass to the oxide's cations are poorly described."], "work_of_adhesion_J_per_m2": 1.26, "work_to_part_J_per_m2": 1.26, "work_to_part_before_sides_relax_J_per_m2": 1.88, "work_to_part_by_PET_MAD_J_per_m2": 0.8, "given_back_as_sides_relax_J_per_m2": {"film": 0.09, "ceramic": 0.53}, "contact_angle_degrees": 131, "metal_surface_energy_J_per_m2": 3.64, "ceramic_surface_energy_mean_of_both_faces_J_per_m2": 0.68, "first_layer_above_highest_ceramic_atom_angstrom": 2.03, "first_layer_to_nearest_ceramic_atom": {"Os–O": {"least_angstrom": 2.1, "mean_angstrom": 2.48, "film_atoms": 10, "film_atoms_near_the_least": 6, "near_means_within_angstrom": 0.35}, "Os–Zn": {"least_angstrom": 2.69, "mean_angstrom": 3.0, "film_atoms": 10, "film_atoms_near_the_least": 6, "near_means_within_angstrom": 0.35}, "Os–W": {"least_angstrom": 3.57, "mean_angstrom": 3.77, "film_atoms": 10, "film_atoms_near_the_least": 6, "near_means_within_angstrom": 0.35}}, "in_the_top_angstrom_of_a_cell_of_the_bare_face": "2 O and 1 Zn", "area_angstrom2": 68.5, "film_principal_strains": [0.0376, 0.0222], "angle_as_laid_between_film_shortest_in_plane_bond_and_face_shortest_repeat_degrees": 0.0, "k_mesh": [5, 2, 1], "electron_barrier_with_HSE06_edges_eV": 0.52, "ceramic_HSE06_gap_on_its_mesh_eV": 4.42, "barrier_range_over_the_middle_atoms_eV": 0.24, "barrier_definition": "The bulk's HSE06 conduction edge, lined up on the electrostatic potential at the slab's middle atoms, less the slab's r²SCAN+rVV10 Fermi level. The range is the span of those atoms' line-ups. That span is between single sites of a thin, relaxed slab, and isn't the mean's error. In 173 test designs the innermost atoms alone moved the mean by at most about 0.25 eV.", "bulk_HSE06_and_r2SCAN_edges_seconds_on_16_CPUs": 89, "crystals": ["ZnWO₄ is indexed in P2/c, with a = 4.657 Å, b = 5.696 Å, c = 4.901 Å, β = 90.5°, as DFT relaxed it. It started from the Crystallography Open Database's entry 1520641, which PET-MAD relaxed first."], "structure_relaxed_by_PET_MAD": {"cell_angstrom": [[-4.901, 0.0, 0.0], [0.114, -13.971, 0.0], [0.0, 0.0, 29.605]], "elements": ["O", "O", "O", "O", "O", "O", "Zn", "Zn", "Zn", "W", "W", "W", "O", "O", "O", "O", "O", "O", "O", "O", "O", "O", "O", "O", "W", "W", "W", "Zn", "Zn", "Zn", "O", "O", "O", "O", "O", "O", "O", "O", "O", "O", "O", "O", "Zn", "Zn", "Zn", "W", "W", "W", "O", "O", "O", "O", "O", "O", "O", "O", "O", "O", "O", "O", "W", "W", "W", "Zn", "Zn", "Zn", "O", "O", "O", "O", "O", "O", "Os", "Os", "Os", "Os", "Os", "Os", "Os", "Os", "Os", "Os", "Os", "Os", "Os", "Os", "Os", "Os", "Os", "Os", "Os", "Os", "Os", "Os", "Os", "Os", "Os", "Os", "Os", "Os", "Os", "Os", "Os", "Os", "Os", "Os", "Os", "Os", "Os", "Os", "Os", "Os"], "positions_angstrom": [[-2.04, -8.113, 5.503], [-2.078, -3.456, 5.503], [-2.002, -12.769, 5.503], [-0.279, -5.847, 5.5], [-0.317, -1.19, 5.5], [-0.241, -10.504, 5.5], [-3.591, -9.308, 6.032], [-3.629, -4.651, 6.032], [-3.553, -13.964, 6.032], [-1.161, -6.977, 6.558], [-1.199, -2.32, 6.558], [-1.123, -11.633, 6.558], [-4.554, -8.014, 7.081], [-4.592, -3.357, 7.081], [-4.516, -12.67, 7.081], [-2.671, -5.949, 7.081], [-2.709, -1.292, 7.081], [-2.633, -10.606, 7.081], [-0.248, -5.97, 8.253], [-0.286, -1.313, 8.253], [-0.21, -10.627, 8.253], [-2.083, -7.998, 8.256], [-2.121, -3.341, 8.256], [-2.045, -12.655, 8.256], [-3.616, -6.988, 8.725], [-3.654, -2.331, 8.725], [-3.578, -11.645, 8.725], [-1.186, -4.659, 9.477], [-1.225, -0.002, 9.477], [-1.148, -9.316, 9.477], [-2.878, -5.79, 9.826], [-2.916, -1.134, 9.826], [-2.84, -10.447, 9.826], [-4.36, -8.18, 9.826], [-4.398, -3.523, 9.826], [-4.322, -12.837, 9.826], [-1.89, -8.193, 11.264], [-1.962, -3.505, 11.206], [-1.862, -12.838, 11.276], [-0.44, -5.793, 11.258], [-0.476, -1.136, 11.273], [-0.374, -10.471, 11.224], [-3.596, -9.307, 11.476], [-3.635, -4.673, 11.471], [-3.676, -0.005, 11.489], [-1.163, -6.99, 12.357], [-1.236, -2.346, 12.338], [-1.104, -11.636, 12.348], [-4.498, -7.993, 12.806], [-4.592, -3.378, 12.779], [-4.461, -12.663, 12.822], [-2.73, -5.987, 12.796], [-2.78, -1.316, 12.815], [-2.651, -10.607, 12.791], [-0.282, -5.97, 14.032], [-0.295, -1.27, 14.035], [-0.198, -10.558, 13.949], [-2.047, -8.008, 14.044], [-2.144, -3.43, 13.92], [-2.039, -12.712, 14.046], [-3.612, -6.98, 14.414], [-3.693, -2.375, 14.357], [-3.547, -11.609, 14.368], [-1.204, -4.654, 15.209], [-1.226, -0.007, 15.366], [-1.126, -9.319, 15.231], [-2.883, -5.774, 15.564], [-2.795, -1.504, 15.657], [-2.714, -10.523, 15.573], [-4.335, -8.153, 15.599], [-4.542, -3.457, 15.561], [-4.422, -12.521, 15.666], [-4.882, -6.294, 17.794], [-7.361, -4.986, 17.688], [-4.797, -8.992, 17.697], [-7.259, -7.702, 17.797], [-4.764, -11.959, 17.717], [-7.317, -10.478, 17.674], [-4.806, -14.664, 17.78], [-7.228, -13.288, 17.787], [-4.716, -17.471, 17.669], [-7.253, -15.998, 17.714], [-5.66, -7.71, 19.817], [-8.127, -6.291, 19.83], [-5.637, -10.483, 19.744], [-8.099, -9.11, 19.795], [-5.613, -13.272, 19.811], [-8.082, -11.86, 19.794], [-5.598, -16.1, 19.774], [-8.047, -14.689, 19.829], [-5.704, -4.878, 19.771], [-8.024, -17.477, 19.752], [-4.855, -6.298, 21.949], [-7.317, -4.901, 21.949], [-4.832, -9.092, 21.949], [-7.294, -7.695, 21.949], [-4.81, -11.886, 21.949], [-7.272, -10.489, 21.949], [-4.787, -14.68, 21.949], [-7.249, -13.283, 21.949], [-4.764, -17.474, 21.949], [-7.226, -16.077, 21.949], [-5.661, -7.695, 24.105], [-8.123, -6.298, 24.105], [-5.638, -10.489, 24.105], [-8.1, -9.092, 24.105], [-5.615, -13.283, 24.105], [-8.077, -11.886, 24.105], [-5.592, -16.077, 24.105], [-8.054, -14.68, 24.105], [-5.684, -4.901, 24.105], [-8.031, -17.474, 24.105]]}, "structure_relaxed_by_DFT": {"cell_angstrom": [[-4.901, 0.0, 0.0], [0.114, -13.971, 0.0], [0.0, 0.0, 29.605]], "elements": ["O", "O", "O", "O", "O", "O", "Zn", "Zn", "Zn", "W", "W", "W", "O", "O", "O", "O", "O", "O", "O", "O", "O", "O", "O", "O", "W", "W", "W", "Zn", "Zn", "Zn", "O", "O", "O", "O", "O", "O", "O", "O", "O", "O", "O", "O", "Zn", "Zn", "Zn", "W", "W", "W", "O", "O", "O", "O", "O", "O", "O", "O", "O", "O", "O", "O", "W", "W", "W", "Zn", "Zn", "Zn", "O", "O", "O", "O", "O", "O", "Os", "Os", "Os", "Os", "Os", "Os", "Os", "Os", "Os", "Os", "Os", "Os", "Os", "Os", "Os", "Os", "Os", "Os", "Os", "Os", "Os", "Os", "Os", "Os", "Os", "Os", "Os", "Os", "Os", "Os", "Os", "Os", "Os", "Os", "Os", "Os", "Os", "Os", "Os", "Os"], "positions_angstrom": [[-2.04, -8.113, 5.503], [-2.078, -3.456, 5.503], [-2.002, -12.769, 5.503], [-0.279, -5.847, 5.5], [-0.317, -1.19, 5.5], [-0.241, -10.504, 5.5], [-3.591, -9.308, 6.032], [-3.629, -4.651, 6.032], [-3.553, -13.964, 6.032], [-1.161, -6.977, 6.558], [-1.199, -2.32, 6.558], [-1.123, -11.633, 6.558], [-4.554, -8.014, 7.081], [-4.592, -3.357, 7.081], [-4.516, -12.67, 7.081], [-2.671, -5.949, 7.081], [-2.709, -1.292, 7.081], [-2.633, -10.606, 7.081], [-0.248, -5.97, 8.253], [-0.286, -1.313, 8.253], [-0.21, -10.627, 8.253], [-2.083, -7.998, 8.256], [-2.121, -3.341, 8.256], [-2.045, -12.655, 8.256], [-3.616, -6.988, 8.725], [-3.654, -2.331, 8.725], [-3.578, -11.645, 8.725], [-1.186, -4.659, 9.477], [-1.225, -0.002, 9.477], [-1.148, -9.316, 9.477], [-2.878, -5.79, 9.826], [-2.916, -1.134, 9.826], [-2.84, -10.447, 9.826], [-4.36, -8.18, 9.826], [-4.398, -3.523, 9.826], [-4.322, -12.837, 9.826], [-1.898, -8.185, 11.226], [-1.964, -3.499, 11.169], [-1.875, -12.824, 11.233], [-0.43, -5.795, 11.221], [-0.469, -1.136, 11.23], [-0.375, -10.468, 11.191], [-3.607, -9.301, 11.516], [-3.629, -4.671, 11.509], [-3.681, 0.005, 11.54], [-1.159, -6.991, 12.335], [-1.232, -2.341, 12.32], [-1.117, -11.629, 12.334], [-4.505, -7.992, 12.782], [-4.596, -3.389, 12.742], [-4.483, -12.657, 12.799], [-2.716, -5.976, 12.765], [-2.764, -1.304, 12.792], [-2.65, -10.577, 12.757], [-0.286, -5.965, 13.99], [-0.297, -1.275, 13.979], [-0.216, -10.529, 13.915], [-2.032, -7.989, 14.004], [-2.13, -3.435, 13.874], [-2.046, -12.687, 13.98], [-3.604, -6.96, 14.382], [-3.694, -2.389, 14.32], [-3.56, -11.577, 14.336], [-1.202, -4.657, 15.2], [-1.242, 0.0, 15.321], [-1.138, -9.292, 15.248], [-2.924, -5.74, 15.545], [-2.808, -1.582, 15.648], [-2.711, -10.526, 15.546], [-4.262, -8.135, 15.601], [-4.552, -3.454, 15.522], [-4.414, -12.461, 15.643], [-4.864, -6.312, 17.731], [-7.368, -5.0, 17.616], [-4.798, -8.972, 17.616], [-7.279, -7.705, 17.728], [-4.777, -11.971, 17.671], [-7.311, -10.501, 17.638], [-4.835, -14.655, 17.725], [-7.204, -13.3, 17.726], [-4.72, -17.464, 17.623], [-7.265, -16.007, 17.673], [-5.674, -7.709, 19.727], [-8.118, -6.302, 19.757], [-5.63, -10.484, 19.679], [-8.101, -9.107, 19.733], [-5.617, -13.276, 19.742], [-8.085, -11.87, 19.731], [-5.599, -16.102, 19.715], [-8.056, -14.683, 19.757], [-5.7, -4.884, 19.699], [-8.037, -17.484, 19.695], [-4.85, -6.299, 21.825], [-7.313, -4.902, 21.825], [-4.828, -9.093, 21.825], [-7.29, -7.696, 21.825], [-4.805, -11.887, 21.825], [-7.267, -10.49, 21.825], [-4.782, -14.681, 21.825], [-7.244, -13.284, 21.825], [-4.759, -17.475, 21.825], [-7.221, -16.078, 21.825], [-5.656, -7.696, 23.981], [-8.118, -6.299, 23.981], [-5.633, -10.49, 23.981], [-8.095, -9.093, 23.981], [-5.61, -13.284, 23.981], [-8.072, -11.887, 23.981], [-5.588, -16.078, 23.981], [-8.05, -14.681, 23.981], [-5.679, -4.902, 23.981], [-8.027, -17.475, 23.981]]}, "run_times": ["search of a film's placings with PET-MAD (112 atoms): 84 s on 16 vCPUs (Intel Xeon).", "r²SCAN+rVV10 relaxation of a slab, 5 runs (40 to 112 atoms): 48 to 607 s each on 16 vCPUs (AMD EPYC, Intel Xeon).", "r²SCAN+rVV10 levels of a slab (112 atoms): 97 s on 16 vCPUs (Intel Xeon)."]}